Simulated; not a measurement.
{"formula": "Rb2S", "space_group": "P6_3/mmc", "property": "orbital make-up of the electronic states", "method": {"name": "r²SCAN+rVV10, with Löwdin's projections of the states", "program": "our DFT code", "known_error": "In our tests on 61 crystals, our DFT code and VASP agreed within 0.05 eV on a centre and 1 point on a share nine times in ten, but another choice of orbitals often changes a share by 10 to 60% of itself, and typically moves a centre by 0.1 eV, or by 0.3 for an early metal's d and 0.7 for a metal's p."}, "notes": ["Our DFT code projects the states on free atoms' orbitals, made orthogonal by Löwdin's method, and our own script averages over energy, so counts and shares are approximate.", "A shell's centre is the mean energy of the middle 80% of its filled states, over all its element's atoms, and its marks are the means around their 10% and 90% points. Its count includes its share of the bonds, so a formally empty shell has one too.", "Energies are from the valence-band top, and states are counted down to −17 eV. A shell may have gaps between its marks, so its centre is a mean and needn't be a level. Weight in a distant band can pull a mark far out, and the centre too.", "The shares of the highest filled and the lowest empty state are means over any states that are degenerate with them. Those within 0.3 eV can differ, since a flatter band nearby can outweigh that state.", "These states are calculated without spin–orbit coupling, which would split Rb 4p.", "The remaining notes are on the crystal's structure and ground state.", "A real form can lie above another if it is made at high pressure or temperature. DFT can also misrank two forms, as r²SCAN puts rutile above anatase, and hcp Co above bcc.", "The gap in r²SCAN+rVV10 is typically 20 to 30% too narrow, by our tests."], "caution": "Some of these results are doubtful; see the notes after them.", "values": {"filled_shells": {"Rb 4p": {"electrons_per_atom": 6.0, "centre_eV": -11.22, "lower_mark_eV": -12.0, "upper_mark_eV": -10.4}, "S 3p": {"electrons_per_atom": 5.4, "centre_eV": -0.62, "lower_mark_eV": -1.0, "upper_mark_eV": -0.3}}, "shares_within_0.3_eV_of_the_valence_band_top_percent": {"S 3p": 95, "the rest": 5}, "shares_within_0.3_eV_of_the_conduction_band_bottom_percent": {"S 3p": 3, "the rest": 97}, "shares_of_the_highest_filled_state_percent": {"S 3p": 99, "the rest": 1}, "shares_of_the_lowest_empty_state_percent": {"the rest": 100}}, "structure": {"cell": {"a": 5.501, "c": 7.243}, "sites": [["Rb", "2a", 0, 0, 0], ["Rb", "2c", "1/3", "2/3", 0.25], ["S", "2d", "1/3", "2/3", 0.75]], "relaxed_in": "r²SCAN+rVV10", "starting_structure": "a calculated one from the Materials Project"}, "ground_state": {"method": "r²SCAN+rVV10", "program": "our DFT code", "energy_above_hull_meV_per_atom": 29, "magnetic_order": "none"}, "notes_on_the_results": {"notes": ["The highest energy at which Rb 4p holds most of the states is −10.57 eV, and the next band begins 0.15 eV above that.", "The rest of the states lies in shells that aren't named, such as most elements' outer s, or in no orbital, as between the atoms. At the conduction-band bottom it is so large that the named shells are a poor description. Most metals' empty p shells aren't projected on, so their neighbours' counts and shares take in part of that weight.", "The remaining notes are on the crystal's structure and ground state.", "The crystal lies 29 meV per atom above another structure of this formula, a measured one (COD 9009068) in space group Fm-3m."]}, "run_times": {"this_property": ["Our DFT code, r²SCAN+rVV10 single point with density of states (6 atoms, 144 k-points, 1,152-point k-mesh for the density of states): 8 s on 16 vCPUs (AMD EPYC)."]}}